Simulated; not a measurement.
{"formula": "ZrTiS4", "space_group": "P-3m1", "property": "Bader charges", "method": {"name": "r²SCAN+rVV10, with Bader's analysis of the density", "program": "our DFT code", "known_error": "In our tests on over 100 crystals, our DFT code's and VASP's mean charges of an element differed by 0.01 e in the median, and by about 0.3 e at most, in perchlorates, where our DFT code's match a calculation with all the electrons."}, "notes": ["Sites are numbered by element in the order of the structure's list, and are given only where an element's atoms differ by 0.05 e or more.", "A Bader charge is not an oxidation state: in a salt it's usually smaller, and in an alloy it also counts how the atoms share the space.", "Our own script averages the atoms' charges, and gives any maximum of the density on a bond between two like atoms of a non-metal or metalloid to those atoms."], "caution": "The crystal's structure or ground state is in some doubt; see the notes after the results.", "values": {"mean_charges_e": {"Zr": 2.15, "Ti": 1.89, "S": -1.01}, "charges_of_unlike_sites_e": {"S1": -1.07, "S2": -0.94}, "mean_basin_volumes_Å3": {"Zr": 11.9, "Ti": 9.0, "S": 26.4}}, "structure": {"cell": {"a": 3.553, "c": 11.576}, "sites": [["Zr", "1a", 0, 0, 0], ["Ti", "1b", 0, 0, 0.5], ["S", "2d", "1/3", "2/3", 0.1294], ["S", "2d", "1/3", "2/3", 0.6164]], "relaxed_in": "r²SCAN+rVV10", "starting_structure": "a calculated one from the Materials Project"}, "ground_state": {"method": "r²SCAN+rVV10", "program": "our DFT code", "energy_above_hull_meV_per_atom": 32, "magnetic_order": "none"}, "notes_on_the_results": {"notes": ["The remaining notes are on the crystal's structure and ground state.", "Another structure of this formula, one built by analogy in space group P2/m, lies 9 meV per atom below the crystal.", "At its size, the gap in r²SCAN+rVV10 is typically 20 to 40% too narrow, by our tests, and can be under half the real one."]}, "run_times": {"this_property": ["Our DFT code, r²SCAN+rVV10 single point with Bader charges (6 atoms, 432 k-points): 18 s on 4 vCPUs (AMD EPYC)."]}}